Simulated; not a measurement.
{"formula": "BaLaInSe4", "space_group": "P2_1/m", "property": "orbital make-up of the electronic states", "method": {"name": "r²SCAN+rVV10, with Löwdin's projections of the states", "program": "our DFT code", "known_error": "In our tests on 61 crystals, our DFT code and VASP agreed within 0.05 eV on a centre and 1 point on a share nine times in ten, but another choice of orbitals often changes a share by 10 to 60% of itself, and typically moves a centre by 0.1 eV, or by 0.3 for an early metal's d and 0.7 for a metal's p."}, "notes": ["Our DFT code projects the states on free atoms' orbitals, made orthogonal by Löwdin's method, and our own script averages over energy, so counts and shares are approximate.", "A shell's centre is the mean energy of the middle 80% of its filled states, over all its element's atoms, and its marks are the means around their 10% and 90% points. Its count includes its share of the bonds, so a formally empty shell has one too.", "Energies are from the valence-band top, and states are counted down to −12 eV, or −17 for Ba 5p, La 5d, In 5s, In 5p and Se 4p. A shell may have gaps between its marks, so its centre is a mean and needn't be a level. Weight in a distant band can pull a mark far out, and the centre too.", "The shares of the highest filled and the lowest empty state are means over any states that are degenerate with them. Those within 0.3 eV can differ, since a flatter band nearby can outweigh that state.", "The rest of the states lies in shells that aren't named, such as most elements' outer s, or in no orbital, as between the atoms. Most metals' empty p shells aren't projected on, so their neighbours' counts and shares take in part of that weight.", "The empty d shell of Ba is projected on for the shares, and not for the counts.", "The d shells of Ba and La are wide enough to take in part of the neighbours' states, so their weight in the filled states can be too high.", "The f shell of La is empty in the free atom, so its count is mixed in from other states, and its weight in the filled states depends much on the projection.", "r²SCAN puts the empty f levels of La too low, so their share of the lowest empty states can be too high.", "These states are calculated without spin–orbit coupling, which would split Ba 5p, In 5p and Se 4p.", "The remaining notes are on the crystal's structure and ground state.", "The gap in r²SCAN+rVV10 is typically 20 to 30% too narrow, by our tests."], "structure": {"cell": {"a": 7.124, "b": 7.114, "c": 8.826, "beta": 107.48}, "sites": [["Ba", "2e", 0.2402, 0.25, 0.0565], ["La", "2e", 0.2284, 0.25, 0.5579], ["In", "2e", 0.7659, 0.25, 0.6812], ["Se", "2e", 0.5466, 0.25, 0.3958], ["Se", "2e", 0.5667, 0.25, 0.8752], ["Se", "4f", 0.0199, 0.5171, 0.7317]], "relaxed_in": "r²SCAN+rVV10", "starting_structure": "a calculated one from the Alexandria database"}, "values": {"filled_shells": {"Ba 5p": {"electrons_per_atom": 6.0, "centre_eV": -13.05, "lower_mark_eV": -13.4, "upper_mark_eV": -11.9}, "La 5d": {"electrons_per_atom": 1.7, "centre_eV": null, "lower_mark_eV": null, "upper_mark_eV": -1.2}, "La 4f": {"electrons_per_atom": 0.2, "centre_eV": -1.45, "lower_mark_eV": -3.4, "upper_mark_eV": -0.7}, "In 5s": {"electrons_per_atom": 1.0, "centre_eV": -6.6, "lower_mark_eV": -12.8, "upper_mark_eV": -4.8}, "In 5p": {"electrons_per_atom": 1.8, "centre_eV": null, "lower_mark_eV": null, "upper_mark_eV": -2.0}, "Se 4p": {"electrons_per_atom": 4.8, "centre_eV": -2.01, "lower_mark_eV": -4.0, "upper_mark_eV": -0.9}}, "shares_within_0.3_eV_of_the_valence_band_top_percent": {"Se 4p": 92, "La 5d": 2, "La 4f": 1, "In 5p": 1, "Ba 5d": 1, "the rest": 3}, "shares_within_0.3_eV_of_the_conduction_band_bottom_percent": {"La 5d": 48, "Ba 5d": 26, "Se 4p": 8, "La 4f": 4, "In 5s": 4, "In 5p": 3, "the rest": 8}, "shares_of_the_highest_filled_state_percent": {"Se 4p": 93, "La 5d": 4, "In 5p": 1, "the rest": 2}, "shares_of_the_lowest_empty_state_percent": {"La 5d": 49, "Ba 5d": 29, "Se 4p": 6, "In 5s": 4, "In 5p": 3, "La 4f": 1, "the rest": 8}}, "ground_state": {"method": "r²SCAN+rVV10", "program": "our DFT code", "energy_above_hull_meV_per_atom": 76, "magnetic_order": "none"}, "notes_on_the_results": {"notes": ["Part of La 5d lies far down, among the s bands, which pull its lower mark down to −10.9 eV, and can pull its centre too, which comes out at −3.07 eV, so neither is given as a value.", "Part of In 5p lies far down, among the s bands, which pull its lower mark down to −12.9 eV, and can pull its centre too, which comes out at −5.60 eV, so neither is given as a value.", "The highest energy at which Ba 5p holds most of the states is −12.84 eV, with no empty range between that and the next filled states."]}, "run_times": {"this_property": ["Our DFT code, r²SCAN+rVV10 single point with density of states, 2 runs (14 atoms, 48 k-points, 448-point k-mesh for the density of states): 53 to 63 s each on 16 vCPUs (AMD EPYC).", "Of these, the runs added for the analysis of the shells (methods run: r²SCAN+rVV10) used 17 vCPU-minutes.", "Of these, the runs added for the analysis of the band edges (methods run: r²SCAN+rVV10) used 14 vCPU-minutes.", "A calculation may also rest on runs that weren't added for it."]}}